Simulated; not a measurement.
{"formula": "ScAlO3", "space_group": "Pnma", "property": "the thermal expansion, the Grüneisen parameter, and the volume and bulk modulus when warm", "method": {"name": "quasi-harmonic phonons, starting from the crystal as relaxed in r²SCAN", "program": "The DFT code; the learned potential PET-OMAD; the learned potential PET-MAD; the learned potential PET-OMat", "settings": {"functional": "PBEsol", "axes": false}, "run_in": "PBEsol", "by_quantity": ["bulk modulus: PBEsol, Reuss's bound at 300 K, on the crystal relaxed again in that", "Grüneisen parameter: PBEsol, quasi-harmonic to first order, at 300 K, on the crystal relaxed again in that", "heat capacity: PBEsol, quasi-harmonic to first order, at constant pressure, with the electrons' part, if any, at 300 K, on the crystal relaxed again in that", "linear thermal expansion: PBEsol, quasi-harmonic to first order, at 300 K, on the crystal relaxed again in that; a mean over directions", "mean linear thermal expansion: PBEsol, quasi-harmonic to first order, on the crystal relaxed again in that; a mean over directions"], "in_general": "Phonons at a few wavevectors are calculated with the crystal pulled and pushed, after relaxing it in the chosen functional. Grüneisen's relation gives the expansion, at the volume of 0 K. Further anharmonicity and magnetic disorder are left out. For 50 simple crystals at 300 K, PBEsol and r²SCAN were typically 5–10% off measurement, and one time in ten a quarter off (Adachi, 2009; Corruccini and Gniewek, 1961; others). The DFT code gives the forces and stresses. Our own scripts take the compliance and the phonons by finite differences, and sum over the modes. Learned potentials, on structures that they relaxed, usually guide the choice of wavevectors and swelling.", "caveats": ["Learned potentials only chose its wavevectors and screened its stability.", "This first-order formula was chosen here over the full quasi-harmonic one because it matched measured expansions better, and this crystal may have been among those compared."]}, "caution": "Some of these results are doubtful; see the notes after them.", "values": {"mean_linear_thermal_expansion_at_300_K_by_PBEsol_in_10⁻⁶/K": 7.7, "mean_linear_thermal_expansion_from_300_to_1000_K_by_PBEsol_in_10⁻⁶/K": 9.6, "mean_Grüneisen_parameter_at_300_K_by_PBEsol": 1.52, "thermal_pressure_coefficient_at_300_K_by_PBEsol_in_MPa/K": 4.8, "Reuss_bulk_modulus_at_300_K_by_PBEsol_in_GPa": "206.3 (and 216.4 at 0 K without vibrations)", "heat_capacity_at_constant_pressure_at_300_K_by_PBEsol_in_J/(K·mol_of_atoms)": 18.0, "volume_at_300_K_with_vibrations_by_PBEsol_in_Å³_per_atom": "9.37 (and 9.25 without them)", "mean_linear_thermal_expansion_at_300_K_in_the_full_quasi-harmonic_approximation_by_PBEsol_in_10⁻⁶/K": 7.9, "share_of_the_positive_part_of_the_expansion_at_300_K_that_modes_with_a_negative_Grüneisen_parameter_cancel_by_PBEsol_in_%": 0}, "structure": {"cell": {"a": 5.223, "b": 7.211, "c": 4.928}, "sites": [["Sc", "4c", 0.0695, 0.25, 0.4783], ["Al", "4a", 0, 0, 0], ["O", "4c", 0.4555, 0.25, 0.6208], ["O", "8d", 0.1948, 0.5617, 0.6916]], "relaxed_in": "r²SCAN", "starting_structure": "a measured one from the Crystallography Open Database"}, "notes_on_the_results": {"notes": ["Thermal expansion, quasi-harmonic to first order, in the DFT code with PBEsol, after relaxing the crystal again in that method, to 9.25 Å³ per atom. The phonons are frozen waves at one special wavevector, in a supercell of 40 atoms, with the crystal pulled and pushed by up to 0.8%. The wavevectors were chosen by the learned potentials PET-OMAD and PET-MAD, which give 7.8 and 7.6 × 10⁻⁶/K for the mean coefficient, on structures that the potentials relaxed and DFT didn't. In our tests such a set typically missed a denser one's mean coefficient by 1%, and one time in ten by 4%.", "At 300 K the mean linear coefficient is 7.7 × 10⁻⁶/K. The mean coefficient is 2.0 at 100 K, 5.6 at 200 K, 8.7 at 400 K, 9.3 at 500 K, 9.9 at 700 K, 10.3 at 1000 K and 10.4 at 1300 K, and averages 9.6 from 300 to 1000 K. The modes and the stiffness are kept as at 0 K, so a real crystal's coefficient usually rises further when hot.", "At 300 K the coefficient is the mean Grüneisen parameter, 1.52, times the heat capacity, 3.16 J/(K cm³), over three times the bulk modulus, 209.0 GPa by Reuss's bound, all at the volume that zero-point motion gives at 0 K. The first two multiply to the thermal pressure coefficient, by which the pressure rises at fixed volume: 4.80 MPa/K. The full quasi-harmonic approximation, which lets the crystal soften as it swells and here, as a simplification, takes each frequency as a straight line in the strain, gives 7.9 × 10⁻⁶/K, and in insulators tends to overshoot.", "The lowest third of the modes, at 229 cm⁻¹ on average and with 45% of their kinetic energy on Sc, have a Grüneisen parameter of 1.56, and add 3.3 × 10⁻⁶/K to the mean coefficient. For the middle third (422 cm⁻¹, 59% on O) those are 1.49 and 2.5, and for the highest (604 cm⁻¹, 80% on O) 1.49 and 1.8. In our test, a finer set of wavevectors typically moved such a parameter by under 0.1, but by up to 0.4, and a frequency by up to 6%. No mode at these wavevectors has a negative Grüneisen parameter.", "Zero-point motion changes the static crystal's volume by +0.93%, and warming to 300 K by a further +0.34%, which makes 9.37 Å³ per atom. That takes the bulk modulus from the static crystal's 216.4 GPa to 206.3. The heat capacity at 300 K is 17.8 J/(K·mol of atoms) at constant volume, and 18.0 at constant pressure.", "The calculated modes' frequencies follow, in cm⁻¹ at the volume of 0 K, with each one's Grüneisen parameter under an even pressure in brackets. At q = (0, 1/2, 1/2): 2 × 159 (1.76), 2 × 165 (1.32), 2 × 184 (2.14), 2 × 188 (0.68), 2 × 197 (1.73), 2 × 222 (1.28), 2 × 259 (1.78), 2 × 277 (1.94), 2 × 312 (1.45), 2 × 327 (1.48), 2 × 351 (1.77), 2 × 363 (1.62), 2 × 382 (1.29), 2 × 386 (1.13), 2 × 423 (1.38), 2 × 442 (1.28), 2 × 443 (1.56), 2 × 466 (1.05), 2 × 478 (2.26), 2 × 484 (1.56), 2 × 499 (1.48), 2 × 522 (2.55), 2 × 530 (1.08), 2 × 569 (1.63), 2 × 570 (1.91), 2 × 595 (1.31), 2 × 640 (1.01), 2 × 652 (1.15), 2 × 724 (1.22), 2 × 739 (1.18). Here q is in the reciprocal axes of the conventional cell.", "In DFT the crystal is stable at the wavevectors that were calculated, near the volume that zero-point motion gives it, and hasn't been tested elsewhere. It is stable throughout the zone in the learned potentials PET-OMAD, PET-MAD and PET-OMat, on structures that the potentials relaxed and DFT didn't. Left out are defects, melting and other changes of phase, and any anharmonicity beyond the modes' shift with strain."], "on_the_method": {"caveats": ["The wavevectors were chosen by the learned potentials PET-OMAD and PET-MAD, which give 7.8 and 7.6 × 10⁻⁶/K for the mean coefficient, on structures that the potentials relaxed and DFT didn't. In our tests such a set typically missed a denser one's mean coefficient by 1%, and one time in ten by 4%.", "For the middle third (422 cm⁻¹, 59% on O) those are 1.49 and 2.5, and for the highest (604 cm⁻¹, 80% on O) 1.49 and 1.8. In our test, a finer set of wavevectors typically moved such a parameter by under 0.1, but by up to 0.4, and a frequency by up to 6%."]}}, "run_times": {"this_calculation": ["PBEsol single point, 42 runs: from 3 s (20 atoms, 72 k-points) to 24 s (40 atoms, 30 k-points) on 4 vCPUs (AMD EPYC), summing to 8.7 min.", "PBEsol relaxation (20 atoms, 72 k-points, 7 steps): 27 s on 4 vCPUs (AMD EPYC).", "The learned potential PET-OMAD, relaxation, and quasi-harmonic phonons in supercells (20-atom unit cell): 1.9 min on 4 vCPUs (AMD EPYC).", "The learned potential PET-MAD, relaxation, and quasi-harmonic phonons in supercells (20-atom unit cell): 2.4 min on 4 vCPUs (AMD EPYC).", "The learned potential PET-OMat, relaxation, and quasi-harmonic phonons in supercells (20-atom unit cell): 1.9 min on 4 vCPUs (AMD EPYC).", "Together these used 62 vCPU-minutes."]}}